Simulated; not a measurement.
{"formula": "Pd7Ga3", "space_group": "C2/m", "property": "phonon-limited electrical resistivity", "method": {"name": "Harmonic phonons and their coupling to the electrons by linear response in r²SCAN, without spin–orbit coupling, and then the Boltzmann equation, whose result our own script scales to the converged plasma energy", "program": "dft", "known_error": "In our tests it gave 0.35 to 1.6 times the measured resistivities of 37 compounds, and typically 0.85 times."}, "notes": ["The mesh of phonons stands for a supercell 12 Å wide. The electrons' smearing of 0.4 eV, with which the phonons were calculated, can hide a weak charge-density wave. For the sums over the Fermi surface, the phonons and their coupling were interpolated onto a much denser mesh.", "The resistivity that is given without an axis is the inverse of the conductivity's mean over directions, the mean free path is a mean too, and the plasma energy a root mean square.", "In our tests on 20 superconductors, λ in r²SCAN was typically 1.5 times the value inferred from experiment."], "caution": "Some of these results are doubtful; see the notes after them.", "structure": {"cell": {"a": 13.609, "b": 4.073, "c": 5.474, "beta": 105.06}, "sites": [["Pd", "2a", 0, 0, 0], ["Pd", "4i", 0.206, 0, 0.6382], ["Pd", "4i", 0.3735, 0, 0.1121], ["Pd", "4i", 0.4185, 0, 0.643], ["Ga", "2c", 0, 0, 0.5], ["Ga", "4i", 0.1911, 0, 0.1641]], "relaxed_in": "r²SCAN", "starting_structure": "a calculated one from the Materials Project"}, "values": {"resistivity_300K_microohm_cm": 20, "principal_resistivity_300K_microohm_cm": [14, 18, 38], "directions_of_principal_resistivity": ["at 15° to a", "along b", "along c"], "resistivity_rise_300K_percent_per_K": 0.35, "resistivity_77K_microohm_cm": 3.8, "resistivity_of_8nm_wire_along_best_of_three_axes_300K_microohm_cm": 26, "current_weighted_mean_free_path_300K_nm": 10, "drude_lifetime_300K_fs": 17, "electronic_thermal_conductivity_by_wiedemann_franz_300K_W_per_m_K": 37, "plasma_energy_eV": 3.9, "principal_plasma_energy_eV": [2.8, 4.0, 4.6], "directions_of_principal_plasma_energy": ["at 2° to c", "along b", "at 13° to a"], "root_mean_square_fermi_speed_1e6_m_per_s": 0.54, "states_of_both_spins_at_fermi_level_per_eV_per_atom": 0.29, "electron_phonon_coupling_lambda": 0.25, "transport_electron_phonon_coupling": 0.25, "phonon_energy_below_which_half_of_the_transport_coupling_lies_meV": 11, "phonon_energy_below_which_half_of_the_resistivity_at_77K_lies_meV": 9.4}, "ground_state": {"method": "r²SCAN", "program": "dft", "energy_above_hull_meV_per_atom": 1, "magnetic_order": "none"}, "notes_on_the_results": {"notes": ["In μΩ cm, the resistivity is 1207 times the transport coupling, λ_tr, over the square of the plasma energy in eV, times 0.98 for how fully 300 K excites the phonons, and times 0.98 for the rest: the current favours the states that scatter least, and the bands change within kT of the Fermi level. The rise with temperature and the value at 77 K are by Ziman's formula, which at 77 K lay 10 to 80% above the full Boltzmann equation in our tests.", "The wire is a square one along a, the best of three directions at right angles, whose walls scatter every electron diffusely. Wires in other directions may differ: in our two tests on cubic metals, they gave up to 7% more in NiAl, and about twice as much in ReO₃.", "The mean free path isn't scaled to the converged plasma energy, and its convergence with the mesh for the Fermi surface wasn't checked. With an eighth of the points on the mesh for the Fermi surface, the resistivity comes out within 1%, and the wire's differs by under 1%. The full mesh's density of states is within 3% of the converged one. The phonons' own mesh wasn't refined. The phonons were calculated directly at none of the wavevectors that would double the primitive cell, so an instability there could be missed."]}, "run_times": {"this_property": ["r²SCAN single point (10 atoms, 72 k-points): 9 s on 4 vCPUs (Intel Xeon).", "r²SCAN single point (10 atoms, 675 k-points): 10 s on 16 vCPUs (AMD EPYC).", "r²SCAN relaxation (10 atoms, 280 k-points, 5 steps): 9 s on 16 vCPUs (AMD EPYC).", "r²SCAN DFPT electron–phonon coupling with its ground state, Boltzmann resistivity and Eliashberg equations (10 atoms, 243 k-points, 9-point q-mesh, 4,608-point fine k- and q-mesh): 68 min on 60 vCPUs (Intel Xeon).", "Together these used 68 vCPU-hours."]}}